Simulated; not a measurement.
{"material": "amorphous Zr₅₆B₂₅Ir₁₄Si₅", "nominal_atomic_percent": {"B": 25.0, "Ir": 14.0, "Si": 5.0, "Zr": 56.0}, "how_its_cells_were_made": "The learned potential PET-MAD-S 1.6 cooled 6 melts of about 100 atoms (starting temperature 4100 to 4400 K) at 110 to 120 K/ps, with its pressure corrected to DFT's, to 45% of their starting temperature, and then to 300 K in a few ps. VASP, in r²SCAN at one k-point, without spin, then relaxed each glass's atoms and volume at 0 K. So fast a quench leaves more disorder than a real glass has, and the composition may really crystallise or unmix.", "cell": "Number 1 of 6. One cell's values scatter about the glass's.", "atoms_in_the_cell": {"B": 24, "Ir": 14, "Si": 5, "Zr": 55}, "structure": {"method": "A learned potential's quench, relaxed in r²SCAN by VASP.", "cubic_cell_side_angstrom": 11.9, "positions_angstrom": {"B": [[4.04, 1.05, 4.22], [3.1, 2.31, 8.36], [8.19, 8.93, 6.23], [3.09, 7.3, 10.23], [5.98, 2.65, 10.37], [8.59, 5.24, 5.13], [1.73, 3.3, 8.81], [10.84, 1.7, 6.8], [2.42, 10.42, 6.47], [5.31, 7.01, 4.76], [4.65, 10.75, 11.52], [11.74, 6.78, 8.04], [6.46, 2.49, 2.18], [3.8, 9.67, 4.07], [4.85, 5.44, 1.87], [4.68, 2.44, 11.47], [11.73, 10.81, 10.55], [4.47, 11.27, 4.56], [3.95, 8.0, 4.49], [7.42, 0.92, 6.18], [10.27, 4.55, 4.91], [10.02, 6.27, 4.97], [3.81, 6.86, 5.97], [0.71, 10.48, 9.11]], "Ir": [[3.72, 8.7, 0.25], [4.11, 6.71, 8.23], [3.5, 0.78, 0.31], [9.07, 9.69, 7.92], [6.39, 9.56, 0.01], [1.59, 6.32, 6.61], [2.36, 2.47, 4.35], [8.46, 2.7, 2.03], [11.43, 10.49, 3.98], [8.88, 1.72, 7.48], [11.35, 0.77, 11.51], [6.66, 8.15, 7.64], [0.97, 2.02, 6.99], [5.04, 2.97, 5.12]], "Si": [[10.05, 8.27, 0.15], [8.93, 4.41, 0.08], [2.82, 10.8, 8.44], [8.8, 3.97, 8.17], [1.52, 3.76, 2.35]], "Zr": [[1.29, 1.02, 1.78], [10.65, 8.07, 2.99], [8.61, 2.8, 5.02], [6.98, 5.23, 9.61], [1.4, 0.9, 9.46], [11.43, 4.53, 6.97], [9.42, 5.09, 2.83], [9.16, 11.18, 5.4], [10.21, 5.71, 9.85], [11.22, 2.9, 9.52], [2.98, 4.02, 6.66], [2.21, 10.62, 11.17], [1.04, 8.01, 11.42], [6.49, 0.81, 3.91], [6.45, 4.65, 3.54], [7.94, 9.84, 2.11], [2.0, 11.5, 4.3], [1.81, 8.42, 8.23], [5.29, 6.77, 11.21], [6.13, 2.63, 7.71], [4.5, 0.71, 9.69], [9.06, 10.88, 11.23], [4.15, 2.68, 2.21], [11.55, 2.45, 4.34], [2.81, 5.78, 0.8], [8.37, 2.18, 10.39], [5.24, 7.75, 2.4], [7.96, 6.81, 0.98], [2.05, 3.0, 11.49], [6.25, 4.07, 0.43], [4.48, 10.92, 2.09], [11.49, 5.9, 0.81], [7.84, 7.38, 4.44], [10.36, 11.87, 8.79], [0.38, 5.69, 4.1], [0.28, 11.13, 6.71], [10.9, 8.23, 6.16], [10.94, 8.76, 9.46], [5.96, 5.54, 6.5], [9.77, 0.5, 2.34], [11.59, 10.34, 1.16], [4.12, 4.17, 9.68], [6.3, 9.77, 4.74], [2.2, 8.55, 2.4], [4.35, 9.2, 6.61], [7.13, 11.42, 8.22], [1.4, 5.6, 9.58], [4.8, 9.2, 9.58], [7.92, 8.25, 10.04], [3.82, 0.7, 6.63], [11.06, 3.01, 0.94], [6.44, 0.73, 0.43], [3.47, 5.46, 3.91], [1.67, 8.52, 5.11], [8.92, 6.62, 7.33]]}}, "density": {"method": "The volume that VASP's r²SCAN gave after the learned potential's quench.", "known_error": "Against 31 measured amorphous metals it was 3% high on average, and its root-mean-square error in a change was 9%.", "g_per_cm3": 7.99}, "resistivity": {"method": "Calculated by the Kubo–Greenwood formula, in r²SCAN without spin, by our plane-wave PAW DFT code, at 500 eV on a shifted 3×3×3 mesh. The formula's delta function is broadened to a half-width of 0.1 eV at 1/e of its height. The conductivity is averaged over the axes. The structure is VASP's relaxed one, with no thermal motion, so the temperature enters only by the Fermi function. Spin–orbit coupling, localisation beyond the cell, and a real sample's impurities, voids and surfaces are left out.", "known_error": "It narrowly missed our bar on 93 measured amorphous metals with under 40% of Mn, Fe and Co. It was about 10% low on average, and the root-mean-square error of the logarithm was 26% (32% among films), against 53% for one constant. By a split made afterwards, the 71 that are based on transition metals give 21% against 28%, with 83% of clearly different pairs in the right order, where our bar is 85%. All ten that measure over 300 µΩ cm came out at 0.4 to 0.7 of that. Only one of the 93 held nitrogen, and none was a boride or phosphide of an early transition metal.", "at_300_k_microohm_cm": 213.0, "at_other_broadenings_microohm_cm": {"0.05 eV": 233.0, "0.2 eV": 206.0, "0.4 eV": 195.0}, "notes_on_the_results": {"cautions": ["The ten checked alloys that were calculated at over 200 µΩ cm came out at 0.5 to 1.4 of their measured values, and mostly too low."]}}, "density_of_states": {"method": "Our sums over the same levels, in r²SCAN without spin, by our plane-wave PAW DFT code, each broadened by exp(−x²/s²) with s = 0.15 eV, and counting both spins.", "known_error": "It wasn't checked against measurements. A measured Sommerfeld coefficient is larger than the bare one, by the electrons' coupling to vibrations and spins.", "at_the_fermi_level_per_ev_and_atom": 0.62}, "run_times": ["r²SCAN ground state and Kubo–Greenwood sums in our DFT code (98 atoms): 185 s on 16 vCPUs (AMD EPYC)."]}